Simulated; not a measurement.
{"material": "Hf0.5Zr0.5O2 with Si on 6.25% of the cation sites and Ce on 6.25% of the cation sites, stress-free", "series": ["Hf0.5Zr0.5O2 with n Si on cation sites and n Ce on cation sites, in a cell of 32 formula units, stress-free: the number n changes", "Fluorite oxides with 2 Si on cation sites and 2 Ce on cation sites, in a cell of 32 formula units, stress-free: the host changes", "Hf0.5Zr0.5O2 with 2 Si on cation sites and 2 X on cation sites, in a cell of 32 formula units, stress-free: the element X changes"], "method": "Plane-wave PAW DFT in our DFT code, with static nuclei, in a neutral periodic cell of 32 formula units, Hf14Zr14Si2Ce2O64. Structures were searched with the learned potential PET-MAD, which also proposed the steps, and relaxed on r²SCAN+rVV10's forces at the k-point (¼, ¼, ¼). Values in r²SCAN, PBEsol and LDA are each relaxed again in that functional, on its own lattice, and HSE06's are single points on the r²SCAN+rVV10 structures. Energies, gaps and charges are taken on four k-points that include Γ, after a search for lower electronic states, which also tries spin in the main method, and in the others if the gap is narrow. A gap is between the last filled and the first empty level there, a defect's included. The smooth cutoff is centred at 570 eV, or 510 eV in HSE06. The cell's edges are free and its angles held. The polar phase's long axis is a, its polar and spacer layers alternate along b, and its polar axis is c. Space groups are those of the pure oxides. The starting state was tested for a plateau by relaxing its atoms further, towards 0.001 eV/Å, and then its cell if they moved, and any fall of over 0.5 meV per formula unit was kept. The reversed states and any minimum on a route weren't tested so. The cations are in one fixed quasi-random arrangement. VASP 6.6.1 repeated the r²SCAN+rVV10 points at (¼, ¼, ¼) and 600 eV. Coordinations are Hoppe's effective ones, with their weighted bond lengths. The dopants' and vacancies' sites aren't searched again in the reversed state, so it can differ in energy. Uniform reversal is a climbing elastic band on which the rows of anions along c are held in step, as is the ions' net shift along a and b. The atoms are otherwise free. A barrier is its top over the starting state. That top wasn't tested for a second unstable direction, so a lower way may lie beside it. The polarisation is half the charge that a reversal moves along c, by Berry phases. Those phases, and the images' and the reversed state's energies, are at (¼, ¼, ¼). The steepest slope is the field along c at which the band's own path would run downhill throughout. Nothing is relaxed in a field, so it only estimates the intrinsic coercive field. Real films switch by nuclei and moving walls, at lower fields.", "known_errors": ["The checks against measurements give mean differences, for r²SCAN+rVV10 unless another method is named. Our marks were set beforehand. A value's is in brackets, and changes between compositions or stresses have to be within 50% of their size, with 80% going the right way.", "The polarisation by the tetragonal route, against spontaneous ones inferred from Y-doped HfO2 films: 12% off on 3 values (mark 20%). This met our marks.", "That polarisation, against √3 times the remanent one of (111) HfO2 films with Ce, Y or Zr: 2.1 times as large on 5 values (mark 20%); the changes are 46% off; 2 of 2 go the right way. This missed our marks. A remanent value counts only the part of a film that is polar and switches.", "The steepest slope of a uniform reversal's energy against its polarisation, on the route where it's least, against the coercive fields along c of (111) HfO2 films with Ce, Y or Zr: 7.7 times as large on 5 values (mark 50%). This missed our marks. Films switch by nuclei and moving walls.", "Barriers have no measured values. Other dopants weren't checked, nor the effects of vacancies or strain.", "VASP's r²SCAN+rVV10 differs by 4% on 22 barriers (of 74 meV per formula unit on average).", "In undoped crystals, on 24 barriers (of 106 meV per formula unit on average), the differences from the RPA are 5% for r²SCAN+rVV10, 7% for r²SCAN, 5% for PBEsol, 9% for LDA and 12% for HSE06.", "The free path is searched twice, the second time harder, and the lower sound one is kept. ", "Our DFT code warns that the Berry phases' mesh is coarse, but 2×2×4 k-points changed 15 polarisations by 0.3% at most.", "Another quasi-random arrangement of the dopants changed 48 uniform barriers by 11% on average, and 37 meV per formula unit at most."], "doubts": ["Some of these results are doubtful; see the notes after them."], "starting_state": {"r²SCAN+rVV10": {"a_b_c_A": [5.292, 5.061, 5.072], "volume_per_cation_site_A3": 33.96, "by_element": {"Si": {"coordination": 4.3, "bond_A": 1.709, "bader_charge_e": 3.28}, "Hf": {"coordination": 6.5, "bond_A": 2.122, "bader_charge_e": 2.73}, "Zr": {"coordination": 6.5, "bond_A": 2.137, "bader_charge_e": 2.69}, "Ce": {"coordination": 6.6, "bond_A": 2.259, "bader_charge_e": 2.42}, "O": {"coordination": 3.0, "bond_A": 2.081, "bader_charge_e": -1.36}}, "mean_anion_shifts_from_fluorite_A": {"tetragonal_along_a": 0.367, "polar_along_c": 0.234, "antipolar_along_c": 0.256}}, "gap_eV": {"r²SCAN+rVV10": 2.49, "HSE06": 4.09}}, "uniform_reversal": {"by the tetragonal structure": {"motion": "The threefold oxygens go back through their fluorite sites, and the same layers end polar.", "no_band_to_a_reversed_state": "In r²SCAN+rVV10 the reversed state relaxed to a structure nearer to the tetragonal phase. It ended 0.28 Å rms from the pure tetragonal phase, with 0 atoms over 0.7 Å from its sites, and 10% of the way to the polar phase.", "r²SCAN+rVV10": {"tetragonal_minimum": "a distorted one, in which only 46% of the Hf and Zr that could have eight bonds keep them", "anions'_mean_travel_against_the_cations_A": 0.237, "effective_charge_of_an_anion_over_that_travel_e": -1.96, "images": {"charge_switched_uC_per_cm2": [0.0, 3.9, 6.7, 9.8, 22.8, 36.4, 43.9], "energy_meV_per_formula_unit": [0.0, 5.4, 8.2, 9.2, -11.0, -58.3, -70.5], "largest_force_left_eV_per_A": 0.07}}, "top": {"r²SCAN+rVV10": {"a_b_c_A": [5.3, 5.067, 5.063], "volume_per_cation_site_A3": 33.99, "by_element": {"Si": {"coordination": 4.4, "bond_A": 1.724, "bader_charge_e": 3.29}, "Hf": {"coordination": 6.2, "bond_A": 2.115, "bader_charge_e": 2.73}, "Zr": {"coordination": 6.2, "bond_A": 2.125, "bader_charge_e": 2.69}, "Ce": {"coordination": 6.6, "bond_A": 2.258, "bader_charge_e": 2.42}, "O": {"coordination": 2.9, "bond_A": 2.079, "bader_charge_e": -1.36}}, "mean_anion_shifts_from_fluorite_A": {"tetragonal_along_a": 0.36, "polar_along_c": 0.176, "antipolar_along_c": 0.156}}, "gap_eV": {"r²SCAN+rVV10": 2.49, "HSE06": 4.05}}}, "with the layers changing roles": {"motion": "The spacer layers turn polar as the polar ones turn into spacers. Halfway is the Pbcn structure, or the tetragonal one where the antipolar shift vanishes.", "no_band_to_a_reversed_state": "In r²SCAN+rVV10 the reversed state relaxed to a structure nearer to the tetragonal phase. It ended 0.27 Å rms from the pure tetragonal phase, with 0 atoms over 0.7 Å from its sites, and 11% of the way to the Pbcn phase."}, "across the cation planes": {"motion": "The threefold oxygens go on through a plane of cations, by the Pbcm structure. That moves charge the opposite way to the other two routes.", "no_band_to_a_reversed_state": "In r²SCAN+rVV10 the reversed state relaxed to a structure nearer to the tetragonal phase. It ended 0.29 Å rms from the pure tetragonal phase, with 1 atom over 0.7 Å from its sites, and 10% of the way to the polar phase."}}, "notes_on_the_results": {"doubts": ["In r²SCAN, the polar phase relaxed to a structure nearer to the tetragonal phase. It ended 0.40 Å rms from the pure tetragonal phase, with 3 atoms over 0.7 Å from its sites, and 30% of the way to the polar phase."]}, "run_times": ["tighter r²SCAN+rVV10 relaxations of the phases in our DFT code, 12 runs (96 atoms): 64 to 127 s each on 8 vCPUs (AMD EPYC 9755).", "one route's r²SCAN+rVV10 relaxations and elastic bands in our DFT code, with starts and steps from PET-MAD, 3 runs (96 atoms): 494 to 1,218 s each on 8 vCPUs (AMD EPYC 9755).", "r²SCAN+rVV10 single points in our DFT code, with a search for lower electronic states and Bader charges (96 atoms): 1,309 s on 8 vCPUs (AMD EPYC 9755).", "the phases, bands and saddle relaxed again in r²SCAN, in our DFT code, with steps from PET-MAD (96 atoms): 445 s on 8 vCPUs (AMD EPYC 9755).", "tighter r²SCAN relaxations of the phases in our DFT code (96 atoms): 181 s on 8 vCPUs (AMD EPYC 9755).", "r²SCAN single points in our DFT code, with a search for lower electronic states (96 atoms): 384 s on 8 vCPUs (AMD EPYC 9755).", "the phases, bands and saddle relaxed again in PBEsol, in our DFT code, with steps from PET-MAD (96 atoms): 643 s on 8 vCPUs (Intel Xeon 6975P-C).", "tighter PBEsol relaxations of the phases in our DFT code (96 atoms): 206 s on 8 vCPUs (AMD EPYC 9755).", "PBEsol single points in our DFT code, with a search for lower electronic states (96 atoms): 304 s on 8 vCPUs (AMD EPYC 9755).", "the phases, bands and saddle relaxed again in LDA, in our DFT code, with steps from PET-MAD (96 atoms): 325 s on 8 vCPUs (AMD EPYC 9755).", "tighter LDA relaxations of the phases in our DFT code (96 atoms): 422 s on 8 vCPUs (AMD EPYC 9755).", "LDA single points in our DFT code, with a search for lower electronic states (96 atoms): 238 s on 8 vCPUs (AMD EPYC 9755).", "HSE06 single points in our DFT code, with a search for lower electronic states (96 atoms): 61 s on one H100.", "r²SCAN+rVV10 single points in our DFT code, with a search for lower electronic states and Berry phases (96 atoms): 594 s on 8 vCPUs (AMD EPYC 9755).", "r²SCAN+rVV10 single points in our DFT code, with a search for lower electronic states, 2 runs (96 atoms): 324 to 377 s each on 8 vCPUs (AMD EPYC 9755)."]}